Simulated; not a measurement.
{"formula": "NiMn2Ti3(PO4)6", "space_group": "R3", "property": "band gap", "method": {"name": "HSE06, without phonons or spin–orbit coupling", "program": "dft", "known_error": "In our tests on 44 magnetic insulators of 3d metals, HSE06 missed the measured gap, mostly an edge of absorption, by 0.7 eV on average, and was usually too wide."}, "notes": ["The least direct gap is taken within one spin.", "HSE06's band edges were sought on its k-mesh, at points where the ground state's bands lie at or near their edges, and where its own levels pointed to a narrower gap. So a place that symmetry doesn't fix is usually taken from those bands, and is only rough.", "Excitations within a partly filled d shell can absorb light far below this gap.", "Coordinates of k are in the reciprocal axes of the conventional cell.", "The remaining notes are on the crystal's structure and ground state.", "r²SCAN+U can choose the wrong magnetic order, or give one to a crystal that really has none."], "caution": "The crystal's structure or ground state is in some doubt; see the notes after the results.", "values": {"band_gap_eV": 3.57, "gap_type": "between opposite spins", "valence_top_at": "near k = (0, 0, 0.37)", "conduction_bottom_at": "Γ", "least_direct_gap_eV": 3.59, "least_direct_gap_at": "near k = (0, 0, 0.23)", "sizes_of_the_largest_moments_within_atomic_spheres_μB": {"Mn": 4.36, "Ni": 1.75}}, "structure": {"cell": {"a": 8.566, "c": 20.934}, "sites": [["Ni", "3a", 0, 0, 0.0019], ["Mn", "3a", 0, 0, 0.1403], ["Mn", "3a", 0, 0, 0.6426], ["Ti", "3a", 0, 0, 0.2872], ["Ti", "3a", 0, 0, 0.4977], ["Ti", "3a", 0, 0, 0.7906], ["P", "9b", 0.0003, 0.2932, 0.8961], ["P", "9b", 0.0028, 0.7085, 0.3935], ["O", "9b", -0.0006, 0.1879, 0.8355], ["O", "9b", 0.0035, 0.8117, 0.3331], ["O", "9b", 0.0224, 0.8256, 0.4518], ["O", "9b", 0.0048, 0.1771, 0.5616], ["O", "9b", 0.0292, 0.8339, 0.069], ["O", "9b", 0.1362, 0.4587, 0.6231], ["O", "9b", 0.1736, 0.4804, 0.8888], ["O", "9b", 0.1709, 0.6868, 0.3884]], "relaxed_in": "r²SCAN+U (U = 2.4 eV on Ni, 1.7 eV on Mn and 1.4 eV on Ti)", "starting_structure": "a calculated one from the Materials Project"}, "ground_state": {"method": "r²SCAN+U", "program": "dft", "energy_above_hull_meV_per_atom": 12, "band_gap_eV": 2.53, "magnetic_order": "ferromagnetic", "kind_of_order_is_decided_in_this_method": false}, "notes_on_the_results": {"notes": ["The valence top is in the majority spin, and the conduction bottom in the other.", "At their nearest, the two edges' k-points lie 0.11 Å⁻¹ apart.", "The remaining notes are on the crystal's structure and ground state.", "The magnetic order is undecided, since the lowest states are too close to rank with confidence."]}, "run_times": {"this_property": ["HSE06 single point with band energies (36 atoms, 16 k-points, bands at 4 k-points, spin-polarised): 2.4 min on 16 vCPUs (AMD EPYC)."]}}